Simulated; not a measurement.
{"fragment": "SiH3OCH3", "formula": "SiCH6O", "face": "TaSi₂(10-12)", "about": "Part of a network of reactions for the thermal atomic layer deposition of TaSi2 on itself. The slab was cut from the crystal at rev-vdW-DF2's lattice (a = 4.800, c = 6.586 Å), and is 7.6 Å thick, with its lowest 52% of atoms held and Si outermost. In rev-vdW-DF2 it had the lowest surface energy of 24 endings of 6 low-index faces that aren't polar, each in its smallest cell, at chemical potentials midway between those of the film's equilibria with its two neighbouring solids. In rev-vdW-DF2's tests of this slab with Cl, CO and an adatom, a finer k-mesh than the energies' moved an energy of adsorption by up to 0.009 eV (0.6%), a wider cell (where the site was the same) by 0.01 eV (0.7%), and more held layers by 0.06 eV (3.8%), where the percentages are of those energies' mean size.", "method": "Plane-wave PAW DFT. rev-vdW-DF2 made the structures and vibrations, from starts that learned potentials proposed, and r²SCAN+rVV10, optB88-vdW and RPBE are single points on those structures. optB88-vdW is close kin to rev-vdW-DF2, so their agreement shows little, and RPBE has no dispersion, so it binds large fragments too weakly. A star marks what is adsorbed. Each fragment is alone in its cell on a clean face, where a film that grows is crowded and rough. Energies are electronic, with no zero-point energy unless they say so. The slab is Ta27Si60, with its lowest 45 atoms held, in a cell of 1.53 nm² by 25 Å, with a dipole correction. Its k-mesh is 2×2 shifted for structures and 3×3 shifted for energies, which are extrapolated from a Gaussian smearing of 0.2 eV. Each energy had a search for lower electronic states. rev-vdW-DF2's also tested for a magnet, and the other methods have spin only where it found one. Free molecules and solids were relaxed in rev-vdW-DF2 too, in cells and meshes of their own, and each method has one cutoff for them and the slab. Atoms count as bonded within 1.22 times the sum of their covalent radii plus 0.1 Å, and hollows of different stacking aren't told apart. Wavenumbers are with the slab held still, so by the reduced mass the stretch of a bond to one of its atoms is too low, by up to about half where that atom is much the lighter.", "search": "The learned potential PET-MAD relaxed 112 starts, which were made by bringing the free molecule down onto the face, and as that could put its centre on the slab, 48 more that were docked. It then tried 64 changes to the lowest. Another learned potential relaxed 144 more starts. DFT relaxed 5 of the proposed structures.", "known_errors": ["Against 9 binding energies of H, O and small molecules on Ru, Rh and Ir, derived from measurements, the mean absolute error was 0.33 eV (29% of the mean size) in rev-vdW-DF2, 0.49 (43%) in r²SCAN+rVV10, 0.33 (29%) in optB88-vdW and 0.29 (25%) in RPBE. In rev-vdW-DF2, all of them were too strong. RPBE's error is mostly that of NH₃ and two alkanes, which it binds too weakly or not at all. In rev-vdW-DF2, 7 differences between them of over 0.2 eV (0.61 on average) were 25% off, and 100% had the right sign. So rev-vdW-DF2 missed our pass mark (0.2 eV and 25%, with differences under 50% off and 85% right in sign). Trends between faces are barely tested. No measured case had a halogen, a precursor or a large ligand, or was on Mo or a compound.", "A random 75 early fragments were searched again, about three times as hard and from another seed. In rev-vdW-DF2 that found a state over 0.1 eV lower (3% of a mean formation energy) in 6 of them, by at most 0.8 eV. The larger ones among them had had about 50 to 65 starts on PET-MAD, where later ones have 112."], "first_starts_that_became_something_else_on_PET-MAD": {"SiH2OCH3* + H*": 1}, "adsorption_energy_eV": {"reaction": "SiH3OCH3(g) → SiH3OCH3*", "rev-vdW-DF2": -1.19, "r²SCAN+rVV10": -1.28, "optB88-vdW": -1.1, "RPBE": -0.22, "range": "1.06 eV, 112% of their mean size (0.18 eV without RPBE)", "signs": "agree"}, "formation_energy_eV": {"reaction": "CH4(g) + H2O(g) + SiH4(g) → SiH3OCH3* + 2 H2(g)", "rev-vdW-DF2": -0.71, "r²SCAN+rVV10": -0.72, "optB88-vdW": -0.69, "RPBE": 0.56, "range": "1.28 eV, 191% of their mean size (0.03 eV without RPBE)", "signs": "differ, but only by RPBE's"}, "desorption": {"about": "Whole, by detailed balance with an ideal gas, assuming that every collision sticks with no barrier, on 15 sites a nm². It may react sooner. The adsorbate's atoms vibrate harmonically on a rigid slab, with imaginary modes and those under 50 cm⁻¹ raised to that, which understates the entropy of what is loosely bound.", "°C": [200, 300, 400], "rev-vdW-DF2_zero_point_change_on_adsorbing_eV": -0.02, "free_energy_of_adsorption_at_10_Pa_eV": {"rev-vdW-DF2": [0.1, 0.36, 0.63], "r²SCAN+rVV10": [0.0, 0.27, 0.53], "optB88-vdW": [0.18, 0.45, 0.71]}, "log10_rate_constant_per_s": {"rev-vdW-DF2": [5.1, 7.2, 8.6], "r²SCAN+rVV10": [4.0, 6.3, 7.9], "optB88-vdW": [6.0, 7.9, 9.3], "range": [2.0, 1.6, 1.4]}, "unbound_at_this_structure_or_too_weakly_bound_for_a_rate_in": ["RPBE"]}, "in_rev-vdW-DF2": {"bonded": "O to 1 Si; Si to 1 Si and 1 Ta; H to 1 Ta", "bonds_to_the_slab_Å": {"O5–Si(s)": [1.81], "Si6–Ta(s)": [2.6], "Si6–Si(s)": [2.8], "H9–Ta(s)": [1.89]}, "own_bonds_Å": {"C1–H2": 1.1, "C1–H3": 1.1, "C1–H4": 1.1, "C1–O5": 1.45, "O5–Si6": 1.82, "Si6–H7": 1.5, "Si6–H8": 1.5, "Si6–H9": 1.89}, "bader_charge_e": -0.76, "bader_charges_e": {"C1": 0.42, "H2": 0.05, "H3": 0.04, "H4": 0.05, "O5": -1.46, "Si6": 1.87, "H7": -0.66, "H8": -0.66, "H9": -0.42}, "work_function_eV": {"clean": 4.94, "with_it": 4.45}, "d_band_centre_of_the_bonded_atoms_when_clean_eV": 0.61, "largest_move_of_a_slab_atom_Å": 0.15, "wavenumbers_cm-1": "49 99 109 120 156 203 284 391 462 490 520 603 697 836 918 949 1126 1156 1408 1411 1428 1437 2099 2112 2947 3036 3047", "poses_and_their_eV_above_it_on_the_structures_mesh": [["O to 1 Si; Si to 1 Si and 1 Ta; H to 1 Ta", 0.0], ["O to 1 Si; Si to 2 Si and 2 Ta; H to 1 Ta (×2)", 0.08], ["O to 1 Si; Si to 1 Si and 1 Ta; H to 1 Ta", 0.1], ["O to 1 Ta; Si to 1 Si and 2 Ta; H to 1 Ta", 0.26]], "structure_Å": "C1 0.00 0.00 2.38; H2 0.60 0.84 2.01; H3 -1.03 0.32 2.60; H4 0.47 -0.45 3.27; O5 -0.04 -1.01 1.34; Si6 -0.79 -2.67 1.36; H7 -2.13 -2.33 1.95; H8 0.00 -3.30 2.46; H9 -1.22 -4.27 0.46; Si(s) 0.26 -0.79 -0.43; Ta(s) -0.63 -3.40 -1.12"}, "run_times": ["a search for a fragment's poses with the learned potential PET-MAD (96 atoms): 976 s on 16 vCPUs (AMD EPYC).", "relaxations with a learned potential, and not DFT (96 atoms): 14 s on one shared H100.", "rev-vdW-DF2 relaxation of a slab, 6 runs (87 to 96 atoms): 36 to 2,241 s each on 16 vCPUs (AMD EPYC, Intel Xeon).", "rev-vdW-DF2 single point on a slab, with a search for lower electronic states, 4 runs (87 to 96 atoms): 24 to 1,968 s each on 16 vCPUs (AMD EPYC, Intel Xeon).", "r²SCAN+rVV10 single point on a slab, with a search for lower electronic states, 2 runs (87 to 96 atoms): 135 to 274 s each on 16 vCPUs (AMD EPYC).", "optB88-vdW single point on a slab, with a search for lower electronic states, 2 runs (87 to 96 atoms): 43 to 103 s each on 16 vCPUs (AMD EPYC).", "RPBE single point on a slab, with a search for lower electronic states, 2 runs (87 to 96 atoms): 48 to 57 s each on 16 vCPUs (AMD EPYC).", "rev-vdW-DF2 force constants of an adsorbate by finite differences in the DFT code, 2 runs (96 atoms): 510 to 721 s each on 16 vCPUs (AMD EPYC)."]}